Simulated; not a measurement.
{"formula": "TaNbO5", "space_group": "Pnma", "property": "dielectric response", "method": {"name": "r²SCAN perturbation theory, at 0 K", "program": "dft", "known_error": "In our tests against measurements, in r²SCAN, electronic permittivities under 5, in transition metals' compounds, were typically 10% off (4 crystals)."}, "notes": ["The indices and the reflectance, at normal incidence, hold well below the gap and above the vibrations, and the polarisability is by Clausius and Mossotti's relation. A single permittivity is a mean over directions, and the single index and the reflectance follow from the mean electronic permittivity. The principal indices are listed lowest first, and the birefringence is their spread.", "Tensors have x along a and y in the plane of a and b, and a Born tensor is that of the atom at its site's listed position, with a row for each direction of the field. An element's sites are numbered in the structure's order.", "The listed frequencies are harmonic, at Γ and transverse, with each degenerate set given once, and a negative one is imaginary. Stability away from Γ wasn't calculated.", "The values leave out spin–orbit coupling.", "The remaining notes are on the crystal's structure and ground state.", "Another structure of this formula, one from our own calculations in space group P-1, lies 87 meV per atom below the crystal.", "The gap in r²SCAN is typically 20 to 30% too narrow, by our tests."], "caution": "Some of these results are doubtful; see the notes after them.", "values": {"static_permittivity": null, "electronic_permittivity": 4.04, "ionic_permittivity": null, "refractive_index": 2.01, "principal_refractive_indices": [1.997, 1.998, 2.032], "birefringence": 0.035, "reflectance_below_the_gap": 0.112, "electronic_polarisability_Å3_per_formula_unit": 15.0, "static_permittivity_tensor": null, "electronic_permittivity_tensor": [[3.99, 0, 0], [0, 4.13, 0], [0, 0, 3.99]], "born_charges_e": [{"site": "Ta", "mean": 5.18, "tensor": [[5.59, 0, -0.1], [0, 4.8, 0], [0.42, 0, 5.16]]}, {"site": "Nb", "mean": 8.88, "tensor": [[8.25, 0, 0.08], [0, 9.71, 0], [-0.03, 0, 8.68]]}, {"site": "O1", "mean": -3.44, "tensor": [[-1.92, 1.77, -1.27], [1.78, -5.2, 2.84], [-1.27, 2.79, -3.18]]}, {"site": "O2", "mean": -2.62, "tensor": [[-3.12, 0, 2.42], [0, -0.9, 0], [2.62, 0, -3.83]]}, {"site": "O3", "mean": -2.85, "tensor": [[-6.11, 0, -1.78], [0, -0.89, 0], [-1.79, 0, -1.54]]}, {"site": "O4", "mean": -2.58, "tensor": [[-1.34, 1.03, -0.78], [1.16, -3.76, 2.22], [-0.91, 2.19, -2.64]]}], "infrared_active_frequencies_cm-1": [-12, 60, 108, 129, 157, 168, 169, 183, 194, 199, 239, 250, 254, 256, 265, 271, 296, 297, 299, 321, 323, 375, 378, 389, 418, 521, 610, 619, 669, 689, 710, 973, 973, 1011, 1021], "permittivity_that_each_adds": null, "other_optical_frequencies_cm-1": [-17, 51, 55, 72, 74, 77, 89, 103, 114, 119, 130, 130, 167, 167, 185, 195, 200, 231, 250, 264, 264, 291, 297, 300, 305, 317, 323, 330, 336, 338, 340, 348, 358, 361, 366, 383, 520, 666, 707, 712, 719, 720, 724, 946, 1008, 1021], "highest_polar_longitudinal_frequency_cm-1": 1023}, "structure": {"cell": {"a": 12.286, "b": 5.707, "c": 7.137}, "sites": [["Ta", "4c", 0.1552, 0.25, 0.4679], ["Nb", "4c", 0.4448, 0.25, 0.6501], ["O", "4a", 0, 0, 0], ["O", "4c", 0.0772, 0.25, 0.6899], ["O", "4c", 0.3037, 0.25, 0.5183], ["O", "8d", 0.1198, 0.511, 0.3323]], "relaxed_in": "r²SCAN", "starting_structure": "a calculated one from the Materials Project"}, "ground_state": {"method": "r²SCAN", "program": "dft", "energy_above_hull_meV_per_atom": 89, "magnetic_order": "none"}, "notes_on_the_results": {"notes": ["The static permittivity is too unsure to count as a result. A polar vibration, at 12i cm⁻¹, is too near zero to tell whether the crystal would distort, since for such a vibration a real frequency under 32 cm⁻¹ can't be told from an imaginary one. From the electrons and the real vibrations alone, the static permittivity would be 16.7 along a, 68.4 along b and 19.8 along c, with a mean of 35.0. That leaves out a polar vibration that came out imaginary or at zero, so a real crystal's value may be far higher for a field along that vibration's dipole.", "The lowest optical vibration's kinetic energy is 63% O and 30% Ta, and the highest one's 98% O.", "By site, the lowest vibration's kinetic energy is 43% O4, 30% Ta and 20% O1.", "The structure's symmetry forbids piezoelectricity."]}, "run_times": {"this_property": ["r²SCAN DFPT Γ-point phonons, permittivity and Born charges with their ground state (28 atoms, 36 k-points, further k-points of its own for the field's response): 1.8 min on 16 vCPUs (AMD EPYC)."]}}